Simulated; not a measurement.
{"formula": "Sn(SCN)F", "space_group": "Pnma", "property": "orbital make-up of the electronic states", "method": {"name": "r²SCAN+rVV10, with Löwdin's projections of the states", "program": "our DFT code", "known_error": "In our tests on 61 crystals, our DFT code and VASP agreed within 0.05 eV on a centre and 1 point on a share nine times in ten, but another choice of orbitals often changes a share by 10 to 60% of itself, and typically moves a centre by 0.1 eV, or by 0.3 for an early metal's d and 0.7 for a metal's p."}, "notes": ["Our DFT code projects the states on free atoms' orbitals, made orthogonal by Löwdin's method, and our own script averages over energy, so counts and shares are approximate.", "A shell's centre is the mean energy of the middle 80% of its filled states, over all its element's atoms, and its marks are the means around their 10% and 90% points. Its count includes its share of the bonds, so a formally empty shell has one too.", "What a shell has below the lowest energy that is counted, as in the 2s bands of N, O and F, is left out, so its count can be short.", "Energies are from the valence-band top, and states are counted down to −12 eV, or −17 for Sn 5s. A shell may have gaps between its marks, so its centre is a mean and needn't be a level. Weight in a distant band can pull a mark far out, and the centre too.", "The shares of the highest filled and the lowest empty state are means over any states that are degenerate with them. Those within 0.3 eV can differ, since a flatter band nearby can outweigh that state.", "The rest of the states lies in shells that aren't named, such as most elements' outer s, or in no orbital, as between the atoms.", "These states are calculated without spin–orbit coupling, which would split Sn 5p.", "The remaining notes are on the crystal's structure and ground state.", "The gap in r²SCAN+rVV10 is typically 20 to 30% too narrow, by our tests."], "structure": {"cell": {"a": 7.601, "b": 4.292, "c": 11.903}, "sites": [["Sn", "4c", 0.1329, 0.25, 0.1013], ["C", "4c", 0.4314, 0.25, 0.8929], ["N", "4c", 0.3145, 0.25, 0.9575], ["S", "4c", 0.0862, 0.25, 0.7002], ["F", "4c", 0.4215, 0.25, 0.5272]], "relaxed_in": "r²SCAN+rVV10", "starting_structure": "a calculated one from the Materials Project"}, "values": {"filled_shells": {"Sn 5s": {"electrons_per_atom": 1.8, "centre_eV": -4.12, "lower_mark_eV": -8.7, "upper_mark_eV": -0.4}, "Sn 5p": {"electrons_per_atom": 1.1, "centre_eV": -4.1, "lower_mark_eV": -7.2, "upper_mark_eV": -0.9}, "C 2p": {"electrons_per_atom": 2.1, "centre_eV": -4.64, "lower_mark_eV": -5.8, "upper_mark_eV": -4.0}, "N 2p": {"electrons_per_atom": 3.7, "centre_eV": -4.29, "lower_mark_eV": -8.2, "upper_mark_eV": -0.9}, "S 3p": {"electrons_per_atom": 4.2, "centre_eV": -2.72, "lower_mark_eV": -6.5, "upper_mark_eV": -0.5}, "F 2p": {"electrons_per_atom": 5.6, "centre_eV": -5.06, "lower_mark_eV": -7.1, "upper_mark_eV": -3.5}}, "shares_within_0.3_eV_of_the_valence_band_top_percent": {"S 3p": 38, "Sn 5s": 29, "N 2p": 16, "F 2p": 8, "Sn 5p": 6, "C 2p": 1, "the rest": 2}, "shares_within_0.3_eV_of_the_conduction_band_bottom_percent": {"Sn 5p": 55, "C 2p": 21, "N 2p": 10, "S 3p": 2, "F 2p": 2, "the rest": 10}, "shares_of_the_highest_filled_state_percent": {"Sn 5s": 37, "S 3p": 29, "N 2p": 14, "F 2p": 10, "Sn 5p": 7, "C 2p": 1, "the rest": 2}, "shares_of_the_lowest_empty_state_percent": {"Sn 5p": 58, "C 2p": 21, "N 2p": 9, "S 3p": 1, "F 2p": 1, "the rest": 10}}, "ground_state": {"method": "r²SCAN+rVV10", "program": "our DFT code", "energy_above_hull_meV_per_atom": 246, "magnetic_order": "none"}, "run_times": {"this_property": ["Our DFT code, r²SCAN+rVV10 single point with density of states (20 atoms, 72 k-points, 520-point k-mesh for the density of states): 29 s on 16 vCPUs (AMD EPYC)."]}}